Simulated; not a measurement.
{"material": "amorphous Si₅₂Y₂₁Mg₁₇Al₁₀ oxynitride with 20% N", "nominal_atomic_percent": {"Al": 3.96, "Mg": 6.74, "N": 12.07, "O": 48.29, "Si": 20.61, "Y": 8.32}, "how_its_cells_were_made": "The learned potential PET-MAD-S 1.6 cooled 6 melts of about 100 atoms (starting temperature 3900 to 4300 K) at 85 to 94 K/ps, with its pressure corrected to DFT's, to 45% of their starting temperature, and then to 300 K in a few ps. VASP, in r²SCAN+rVV10 without spin, then relaxed each glass's atoms and volume at 0 K. Springs kept the hot anions from pairing. So fast a quench leaves more disorder than a real glass has, and the composition may really crystallise or unmix.", "cell": "Number 6 of 6. One cell's values scatter about the glass's.", "atoms_in_the_cell": {"Al": 5, "Mg": 6, "N": 12, "O": 49, "Si": 20, "Y": 9}, "structure": {"method": "A learned potential's quench, last relaxed in r²SCAN+rVV10 by our DFT code.", "cubic_cell_side_angstrom": 10.811, "positions_angstrom": {"Al": [[2.54, 2.02, 9.17], [9.41, 9.34, 5.25], [9.95, 2.43, 1.66], [7.95, 0.97, 7.97], [3.69, 4.77, 3.25]], "Mg": [[10.31, 10.78, 2.9], [10.14, 6.03, 6.02], [9.19, 1.73, 5.06], [6.83, 8.35, 6.77], [7.76, 4.08, 8.3], [2.2, 9.46, 1.93]], "N": [[10.63, 6.09, 2.46], [3.43, 2.57, 10.65], [8.57, 7.5, 2.54], [2.46, 9.29, 8.04], [9.15, 6.09, 10.81], [3.53, 8.71, 4.25], [7.37, 5.81, 4.63], [6.81, 9.8, 2.38], [6.44, 4.19, 6.72], [7.65, 8.6, 4.9], [7.15, 8.09, 0.14], [1.92, 4.24, 3.0]], "O": [[9.66, 1.14, 8.55], [1.0, 2.89, 8.83], [2.89, 7.18, 6.61], [10.19, 6.64, 7.9], [4.53, 7.6, 8.89], [0.47, 8.85, 2.62], [8.4, 4.64, 2.41], [9.21, 9.86, 1.26], [0.3, 1.05, 1.37], [4.15, 10.19, 10.09], [3.52, 4.63, 7.14], [8.5, 0.01, 4.34], [2.06, 5.99, 8.76], [3.31, 0.08, 5.67], [5.19, 1.96, 5.74], [8.65, 2.03, 0.55], [3.53, 6.41, 2.52], [10.1, 2.2, 3.4], [2.7, 2.48, 5.08], [4.54, 5.11, 10.62], [4.08, 8.62, 1.62], [4.33, 3.61, 2.09], [4.76, 5.02, 4.61], [7.03, 5.57, 9.33], [4.84, 9.06, 6.7], [9.79, 9.06, 6.92], [7.99, 7.76, 8.52], [10.32, 7.68, 4.75], [5.77, 6.67, 6.62], [5.73, 10.51, 4.68], [6.14, 2.99, 0.42], [1.73, 0.48, 9.69], [1.58, 5.71, 0.53], [1.1, 5.26, 6.23], [9.59, 4.48, 4.91], [7.77, 1.8, 6.45], [9.63, 3.86, 8.24], [6.64, 0.41, 10.69], [0.05, 10.33, 4.83], [5.82, 7.4, 3.26], [3.37, 1.75, 7.68], [7.23, 10.22, 7.82], [10.18, 8.85, 9.51], [3.08, 0.36, 2.24], [7.36, 3.08, 4.38], [10.65, 2.19, 6.39], [0.1, 3.79, 1.06], [1.98, 8.94, 10.8], [7.3, 2.26, 9.04]], "Si": [[10.47, 2.49, 7.96], [0.98, 4.99, 1.86], [9.62, 8.12, 8.23], [7.12, 10.01, 3.99], [2.34, 5.69, 7.17], [5.96, 5.43, 5.61], [7.33, 7.3, 3.84], [4.27, 7.78, 3.04], [4.6, 3.6, 0.47], [7.91, 8.91, 1.43], [9.1, 5.96, 1.66], [4.41, 9.76, 5.22], [8.22, 4.46, 4.05], [7.2, 1.94, 10.64], [3.62, 1.7, 6.1], [6.57, 2.76, 5.85], [7.83, 6.82, 10.02], [10.39, 7.61, 3.1], [2.59, 9.9, 9.61], [3.67, 8.23, 7.62]], "Y": [[0.18, 5.17, 9.57], [2.26, 2.23, 1.72], [6.11, 9.45, 9.45], [3.25, 6.94, 0.11], [0.87, 3.49, 4.86], [10.39, 10.74, 10.4], [5.04, 5.36, 8.42], [4.95, 10.72, 1.37], [1.56, 9.28, 5.84]]}}, "density": {"method": "The volume that VASP's r²SCAN+rVV10 gave after the learned potential's quench.", "known_error": "It was 4% from the measured density (root mean square) in 45 oxide glasses and dense films.", "g_per_cm3": 3.41}, "thermal_conductivity": {"method": "Calculated by the harmonic theory of Allen and Feldman, in r²SCAN+rVV10 without spin, by our plane-wave PAW DFT code. That relaxed the cell's atoms again at its volume, to 0.003 eV/Å, and found its force constants by perturbation theory, at 500 eV and Γ. They were interpolated to 4×4×4 wavevectors, with the long-ranged forces of the Born charges. A mode's diffusivity sums its couplings to the others by the heat flux, and we gave that sum's delta function a Gaussian's standard deviation of 1.4 meV, which is four spacings of the lower half of the modes. The modes have Bose–Einstein statistics, and the structure is frozen at every temperature. Anharmonicity, the long free paths of sound waves, any electrons' heat and a film's interfaces are left out.", "known_error": "It usually reads low, and it failed its check on films. For about 55 bulk oxide glasses at room temperature, it gave a median 0.8 of the measured value, and 0.65 to 1.1 for eight in ten. About a quarter of those were measured as diffusivities, which we multiplied by our own heat capacities. For 19 oxide and nitride films the median was 0.8 too, but that range was 0.5 to 1.6, and it predicted the changes between one laboratory's films no better than assuming none. In–Zn and In–Ga–Zn oxides read 0.45 to 0.75, and no oxide of Hf or Zr could be checked. Other temperatures are nearly unchecked, and the cold values can be much lower still, as Si₃N₄'s was at 100 K.", "at_300_k_w_per_m_k": 0.95, "along_x_y_and_z_at_300_k_w_per_m_k": [0.939, 0.929, 0.983], "by_temperature_w_per_m_k": {"100 K": 0.46, "150 K": 0.652, "200 K": 0.786, "250 K": 0.881, "300 K": 0.95, "400 K": 1.04, "500 K": 1.1, "600 K": 1.13}}, "dielectric_response": {"method": "Perturbation theory in r²SCAN+rVV10 by our DFT code, on a shifted 2×2×2 mesh, with the ions' part from the harmonic modes at Γ. One soft mode can dominate that part in a cell.", "known_error": "These weren't themselves checked against measurements. In 356 oxide cells both constants were a median 2% above those of a method in VASP, whose static constant erred by about 25% against measured oxides. That one was 1.6 to 1.8 times too high for five of nine films with much La or Zr, and only 0.4 to 0.6 of the four highest measured constants, those of Nb₂O₅, SrTa₂O₆, LaLuO₃ and a bismuth borate.", "electronic_dielectric_constant": 3.12, "static_dielectric_constant": 10.1, "mean_born_charges_e": {"Al": 2.77, "Mg": 2.11, "N": -2.25, "O": -1.94, "Si": 3.16, "Y": 3.62}}, "run_times": ["r²SCAN+rVV10 relaxation, perturbation theory with a field and Allen–Feldman sums in our DFT code (101 atoms): 560 s on 16 vCPUs (AMD EPYC)."]}